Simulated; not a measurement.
{"formula": "RbTb2Ag3Te5", "space_group": "Cmcm", "property": "band gap under pressure", "method": {"name": "r²SCAN+rVV10, from cells of slightly less and more volume with the shape and atoms relaxed, at 0 K", "program": "our DFT code", "known_error": "In our tests of r²SCAN on nine mostly stiff crystals without moments, the gap's dE/d ln V was on average 1.0 eV from the measured one and its dE/dP 7 meV per GPa, though a soft crystal's error per GPa can be many times that; none of those tests used our PAW files with 4f in the core."}, "notes": ["With 4f held in the core, the band edges are those of the other electrons, and the real crystal may have a 4f level between them.", "The slopes leave out spin–orbit coupling, which can change them.", "The remaining notes are on the crystal's structure and ground state.", "Tb is calculated as trivalent, with its 4f electrons held in the core, so their moment and levels are left out. Its PAW file is pslibrary's, regenerated with an added f projector that was set by agreement with VASP.", "r²SCAN+rVV10 puts Cu's and Ag's filled d levels too high, so such a compound's gap is typically 0.6 to 1.1 eV too narrow, and can close.", "With spin–orbit coupling a gap in r²SCAN+rVV10 is usually too narrow, so it needn't be nearer the real one than the gap without.", "The ground state's values with spin–orbit coupling are our DFT code's without it, plus the changes that VASP finds in r²SCAN, since our DFT code can't add it with our PAW files that hold 4f electrons in the core."], "caution": "The crystal's structure or ground state is in some doubt; see the notes after the results.", "structure": {"cell": {"a": 4.531, "b": 15.961, "c": 18.348}, "sites": [["Rb", "4c", 0, 0.0566, 0.25], ["Ag", "4c", 0, 0.3351, 0.25], ["Ag", "8f", 0, 0.4154, 0.5286], ["Tb", "8f", 0, 0.1909, 0.5948], ["Te", "4c", 0, 0.7365, 0.25], ["Te", "8f", 0, 0.1746, 0.0728], ["Te", "8f", 0, 0.4397, 0.1234]], "relaxed_in": "r²SCAN+rVV10", "starting_structure": "a measured one from the Crystallography Open Database"}, "values": {"gap_slope_with_pressure_meV_per_GPa": -81.7, "gap_slope_with_log_volume_eV": 3.02, "least_direct_gap_slope_with_log_volume_eV": 2.03, "hydrostatic_bulk_modulus_GPa": 37.0}, "ground_state": {"method": "r²SCAN+rVV10", "program": "our DFT code", "energy_above_hull_meV_per_atom": 0, "band_gap_eV": 1.18, "band_gap_with_spin_orbit_eV": 1.0, "magnetic_order_without_4f_moments": "none"}, "notes_on_the_results": {"notes": ["With 2% less and more volume (steps of 0.02 in ln V), and the shape and atoms relaxed, the pressure changes by +0.77 and −0.71 GPa, which is a bulk modulus of 37.0 GPa. Each 1% of volume changes a by 0.23%, b by 0.43% and c by 0.34%.", "The r²SCAN+rVV10 gap changes by −62 meV when squeezed and by +59 meV when stretched, so dE/d ln V is 3.02 eV and dE/dP is −81.7 meV per GPa.", "The least direct gap changes by −42 meV when squeezed and by +39 meV when stretched, so its dE/d ln V is 2.03 eV and its dE/dP is −54.8 meV per GPa.", "The remaining notes are on the crystal's structure and ground state.", "The ground state's band edges weren't searched for again with spin–orbit coupling, so its gap with that may be too wide."]}, "run_times": {"this_property": ["Our DFT code, r²SCAN+rVV10 relaxation in a fixed cell, 6 runs (22 atoms, 54 k-points): from 31 s (3 steps) to 2.3 min (5 steps) on 16 vCPUs, summing to 7.9 min.", "Our DFT code, r²SCAN+rVV10 single point with band energies, 3 runs (22 atoms, 20 k-points, bands at 37 k-points): 15 to 50 s each on 16 vCPUs, summing to 81 s.", "Together these used 2.5 vCPU-hours."]}}